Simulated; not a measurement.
{"formula": "Rb6AgF8", "space_group": "P-1", "property": "refractive index and optical absorption", "method": {"name": "r²SCAN by independent particles, moved to HSE06's gap, without excitons, local fields, phonons or spin–orbit coupling", "program": "dft", "known_error": "We have no test on magnets, and in our tests on 54 other crystals with direct gaps over 1.2 eV, it missed the refractive index measured below the gap by 3% on average."}, "notes": ["The onsets share the error of HSE06's gap. We have no test on such magnets, and in our tests on 44 magnetic insulators of 3d metals HSE06 missed the measured gap by 0.7 eV on average.", "Coordinates of k are in the reciprocal axes of the conventional cell.", "The remaining notes are on the crystal's structure and ground state.", "r²SCAN can choose the wrong magnetic order, or give one to a crystal that really has none."], "caution": "Some of these results are doubtful; see the notes after them.", "values": {"refractive_index_at_long_wavelengths": 1.48, "electronic_permittivity": 2.2, "refractive_index_at_589_nm": 1.5, "refractive_index_at_589_nm_by_polarisation": {"at 28° from c": 1.46, "at 38° from a": 1.52, "at 4° from b": 1.52}, "birefringence_at_long_wavelengths": 0.056, "birefringence_at_589_nm": 0.067, "abbe_number": 45, "onset_of_direct_absorption_at_1_per_μm_eV": 3.76, "onset_above_band_gap_eV": 0.86, "onset_of_direct_absorption_at_10_per_μm_eV": 4.99, "direct_absorption_at_589_nm_per_μm": 0, "efficiency_of_an_ideal_solar_cell_0.5_μm_thick_by_direct_absorption_percent": 0.2}, "structure": {"cell": {"a": 7.052, "b": 7.129, "c": 7.328, "alpha": 69.04, "beta": 67.42, "gamma": 69.29}, "sites": [["Rb", "2i", 0.067, 0.4881, 0.6926], ["Rb", "2i", 0.291, 0.9423, 0.5153], ["Rb", "2i", 0.4864, 0.7007, 0.0686], ["Ag", "1a", 0, 0, 0], ["F", "2i", 0.0989, 0.8178, 0.3348], ["F", "2i", 0.1418, 0.7112, 0.9186], ["F", "2i", 0.2958, 0.0847, 0.8483], ["F", "2i", 0.3514, 0.3395, 0.3342]], "relaxed_in": "r²SCAN", "starting_structure": "a calculated one from the Alexandria database"}, "ground_state": {"method": "r²SCAN", "program": "dft", "energy_above_hull_meV_per_atom": 47, "magnetic_order": "ferromagnetic", "kind_of_order_is_decided_in_this_method": false}, "notes_on_the_results": {"notes": ["Every transition is moved up by 1.70 eV, which makes the least direct gap 2.91 eV, as in HSE06. That is also its band gap.", "The transition across r²SCAN's least direct gap, at a point near k = (0.33, −0.2, 0.15), is forbidden or nearly so: its Kane energy 2|p|²/m is under 0.01 eV. No transition at that point up to 3.0 eV higher has a mean Kane energy of 1 eV.", "Direct absorption that is under 1 per μm, but can still matter in a thick piece, begins at the least direct gap of 2.91 eV.", "Some polarisation reaches 1 per μm at 3.74 eV, but from 6.05 to 7.48 eV none does, and only at 7.71 eV do they all. The first polarisation lies at 35° from b and the last at 28° from c, 67° apart. In between, the strongest absorption falls back to 0.00 per μm, at 4.57 eV.", "Up to 10 eV, the mean ε₂, smoothed by 0.1 eV, has peaks of 0.83 at 5.1 eV and 2.9 at 5.7 eV.", "Sunlight (AM1.5G) offers 2.4 mA/cm² above the band gap of 2.91 eV, of which a film 500 nm thick on a mirror, with no reflection at its front, absorbs 0.1. With only the radiative loss of a perfect absorber with that gap, a film's efficiency would be 0.2%. That is as uncertain as the absorption near the edge.", "The shift exceeds the gap that it corrects, so the strength of the absorption near the edge is uncertain. Where that absorption is strong, the index is uncertain too, even at long wavelengths. In a magnet one shift for all transitions is crude, and those within an ion's own shell, which colour many such crystals, are missing.", "A weaker band lies below the main absorption, and the onset at 1 per μm may be either's.", "The remaining notes are on the crystal's structure and ground state.", "The crystal's relaxation began in space group R-3 with 15 atoms in the primitive cell, and didn't keep that symmetry.", "The magnetic order is undecided, since the lowest states are too close to rank with confidence. The spins lie 7.1 Å or more apart and hardly couple, so they would be paramagnetic at all but the lowest temperatures.", "Without a U, the gap in r²SCAN of a compound with moments on an open d shell can be several times too narrow."]}, "run_times": {"this_property": ["HSE06 single point with band energies (15 atoms, 3×3×3 k-mesh, bands at 8 k-points, spin-polarised): 1.9 min on 16 vCPUs (Intel Xeon).", "r²SCAN single point with independent-particle optics (15 atoms, 150 k-points, 124 bands, k·p interpolation between the k-points, spin-polarised): 71 s on 16 vCPUs (Intel Xeon).", "r²SCAN single point with independent-particle optics (15 atoms, 150 k-points, 1 k-point for the optics, 22 empty bands, spin-polarised): 2.6 min on 16 vCPUs (Intel Xeon).", "Together these used 91 vCPU-minutes."]}}